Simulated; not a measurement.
{"formula": "Sc3CuAu2Zn3", "space_group": "P-62m", "property": "orbital make-up of the electronic states", "method": {"name": "r²SCAN, with Löwdin's projections of the states", "program": "our DFT code", "known_error": "In our tests on 61 crystals, our DFT code and VASP agreed within 0.05 eV on a centre and 1 point on a share nine times in ten, but another choice of orbitals often changes a share by 10 to 60% of itself, and typically moves a centre by 0.1 eV, or by 0.3 for an early metal's d and 0.7 for a metal's p."}, "notes": ["Our DFT code projects the states on free atoms' orbitals, made orthogonal by Löwdin's method, and our own script averages over energy, so counts and shares are approximate.", "A shell's centre is the mean energy of the middle 80% of its filled states, over all its element's atoms, and its marks are the means around their 10% and 90% points. Its count includes its share of the bonds, so a formally empty shell has one too.", "In our tests against measurement (in arXiv:1505.05245 and arXiv:2007.11150), r²SCAN put the d states of Zn and Cd 1.6 to 3.2 eV too high.", "Energies are from the Fermi level, and states are counted down to −12 eV, or −17 for Sc 3d and Zn 3d. A shell may have gaps between its marks, so its centre is a mean and needn't be a level. Weight in a distant band can pull a mark far out, and the centre too.", "Densities of states are of both spins, and are converged to about 5%, except beside narrow peaks and in dips. Those at the Fermi level are averaged over about 0.1 eV, so beside a steep edge they take in its tail.", "The rest of the states lies in shells that aren't named, such as most elements' outer s, or in no orbital, as between the atoms. Most metals' empty p shells aren't projected on, so their neighbours' counts and shares take in part of that weight.", "The d shell of Sc is wide enough to take in part of the neighbours' states, so its weight in the filled states and at the Fermi level can be too high.", "These states are calculated without spin–orbit coupling, which would split Au 5d."], "values": {"filled_shells": {"Sc 3d": {"electrons_per_atom": 2.0, "centre_eV": -2.09, "lower_mark_eV": -6.0, "upper_mark_eV": -0.2}, "Cu 3d": {"electrons_per_atom": 9.8, "centre_eV": -3.32, "lower_mark_eV": -4.0, "upper_mark_eV": -2.7}, "Au 5d": {"electrons_per_atom": 9.6, "centre_eV": -5.46, "lower_mark_eV": -6.4, "upper_mark_eV": -4.6}, "Zn 3d": {"electrons_per_atom": 10.0, "centre_eV": -7.31, "lower_mark_eV": -7.6, "upper_mark_eV": -6.8}}, "states_at_the_fermi_level_per_eV_per_atom": 0.57, "mean_states_per_eV_per_atom_in_ranges_from_the_fermi_level": {"−1.5 to 0 eV": 0.5, "−0.3 to 0 eV": 0.6, "0 to 0.3 eV": 0.68, "0 to 1.5 eV": 0.59}, "shares_at_the_fermi_level_percent": {"Sc 3d": 57, "Au 5d": 2, "Cu 3d": 2, "the rest": 38}, "states_at_the_fermi_level_per_eV_per_atom_of_its_element": {"Sc 3d": 0.98, "Cu 3d": 0.077, "Au 5d": 0.06, "Zn 3d": 0.008}}, "structure": {"cell": {"a": 7.077, "c": 3.611}, "sites": [["Sc", "3f", 0.4012, 0, 0], ["Cu", "1a", 0, 0, 0], ["Au", "2d", "1/3", "2/3", 0.5], ["Zn", "3g", 0.7572, 0, 0.5]], "relaxed_in": "r²SCAN", "starting_structure": "a calculated one from the Open Quantum Materials Database"}, "ground_state": {"method": "r²SCAN", "program": "our DFT code", "energy_above_hull_meV_per_atom": 0, "magnetic_order": "none"}, "notes_on_the_results": {"notes": ["Within 1.5 eV of the Fermi level the density of states, per eV and atom and averaged over about 0.1 eV, is highest (0.99) at the upper end of that range. Within 1.5 eV of the Fermi level it is lowest (0.24) at the lower end of that range."]}, "run_times": {"this_property": ["Our DFT code, r²SCAN single point with density of states (9 atoms, 360 k-points, 2,178-point k-mesh for the density of states): 25 s on 16 vCPUs (AMD EPYC)."]}}